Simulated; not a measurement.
{"formula": "Na2PuTe3", "space_group": "C2/m", "property": "electric field gradients and quadrupole couplings", "method": {"name": "r²SCAN+rVV10", "program": "dft", "known_error": "In our tests on 74 crystals, none a known magnet or with a U, 83 quadrupole couplings lay typically 10% from the measured ones, but small ones can be far off, and in four salts with nearly degenerate d orbitals Fe's Mössbauer splittings were mostly 1.6 to 3 times too large."}, "notes": ["The gradients are for atoms at rest. Vzz is the tensor's principal value of largest size. A coupling is the size of eQVzz/h, for the isotope's tabulated quadrupole moment Q (Stone, IAEA, INDC(NDS)-0833, 2021). A site's number counts its element's sites in the structure's order.", "Spin–orbit coupling is left out, which can move the gradients at and beside Pu and Te. In our tests it moved some heavy elements' by next to nothing, and Bi's in Bi₂Se₃ by over half.", "The gradients are those of the magnetic state, whose order, uneven filling of the orbitals or slight distortion can give a site a gradient or an asymmetry that the structure's symmetry forbids. Where it makes a site's atoms differ, the largest is given. An NQR line leaves out the hyperfine field of that order, which would split it.", "The remaining notes are on the crystal's structure and ground state.", "A partly filled 5f shell has several states in r²SCAN, and a calculation can end in one that is up to 0.1 eV per atom above the lowest, with another gap and another ranking of the magnetic orders.", "The ground state's band edges weren't searched for again with spin–orbit coupling, so its gap with that may be too wide. The ground state's two gaps alone don't show whether spin–orbit coupling has inverted the bands.", "With spin–orbit coupling a gap in r²SCAN+rVV10 is usually too narrow, unless the bands are inverted, so it needn't be nearer the real one than the gap without.", "r²SCAN+rVV10 can choose the wrong magnetic order, or give one to a crystal that really has none."], "caution": "The crystal's structure or ground state is in some doubt; see the notes after the results.", "values": {"sites": {"Na1": {"Vzz_1e21_V_per_m2": -0.62, "asymmetry": 0.16, "Vzz_axis": "towards a neighbouring Te", "isotope": "23Na", "quadrupole_coupling_size_MHz": 1.55, "highest_NQR_line_MHz": 0.779}, "Na2": {"Vzz_1e21_V_per_m2": 0.197, "asymmetry": 0.39, "Vzz_axis": "at 72° to its shortest bond (to Te)", "isotope": "23Na", "quadrupole_coupling_size_MHz": 0.494, "highest_NQR_line_MHz": 0.253}, "Na3": {"Vzz_1e21_V_per_m2": 0.28, "asymmetry": 0.37, "Vzz_axis": "towards a neighbouring Te", "isotope": "23Na", "quadrupole_coupling_size_MHz": 0.693, "highest_NQR_line_MHz": 0.354}, "Pu": {"Vzz_1e21_V_per_m2": null}, "Te1": {"Vzz_1e21_V_per_m2": -4.69, "asymmetry": 0.68}, "Te2": {"Vzz_1e21_V_per_m2": -2.33, "asymmetry": 0.7}}}, "structure": {"cell": {"a": 7.706, "b": 13.56, "c": 7.748, "beta": 109.84}, "sites": [["Na", "2a", 0, 0, 0], ["Na", "2d", 0, 0.5, 0.5], ["Na", "4g", 0, 0.3402, 0], ["Pu", "4h", 0, 0.1672, 0.5], ["Te", "4i", 0.2292, 0, 0.7356], ["Te", "8j", 0.2463, 0.1753, 0.2636]], "relaxed_in": "r²SCAN+rVV10", "starting_structure": "a calculated one from the Alexandria database"}, "ground_state": {"method": "r²SCAN+rVV10", "program": "dft", "energy_above_hull_meV_per_atom": 32, "magnetic_order": "antiferromagnetic"}, "notes_on_the_results": {"notes": ["In 10²¹ V/m², Vzz comes out as −9.56 (asymmetry 0.37) at Pu. That isn't given as a value, since the f shell may be partly filled, and this calculation can't be relied on for which of its orbitals are filled.", "The remaining notes are on the crystal's structure and ground state.", "The ground state's moments on plutonium are the spins alone, without the orbital moments that spin–orbit coupling brings. The real moments on plutonium, and their order, may be quite different, or they may vanish.", "In r²SCAN+rVV10, a gap as narrow as this crystal's is often half the real one, or less."]}, "run_times": {"this_property": ["r²SCAN+rVV10 single point with electric field gradients (24 atoms, 60 k-points, spin-polarised): 4.7 min on 16 vCPUs (Intel Xeon)."]}}